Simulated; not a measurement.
{"formula": "La7Co2Sn3", "space_group": "Cmmm", "property": "optical response and colour of a metal", "method": {"name": "r²SCAN", "program": "dft", "known_error": "In our tests on 21 metals, its reflectance near 633 nm missed the measured one by 4 percentage points in the median, but by 19 to 28 in copper, TiN and AuAl₂, and in an earlier test by 38 in VN."}, "notes": ["The spectrum is that of independent particles, without local fields or spin–orbit coupling. The free electrons' damping isn't calculated, but taken as 0.1 eV. The transitions between bands are smeared by 0.1 eV, and their lifetimes, which would smooth peaks and dips, are left out.", "A reflectance is a flat surface's at normal incidence, and the colour is that of its mirror reflection in daylight. They and ε are means over polarisations. The film is free-standing and has that mean ε, and the sunlight is AM1.5G. The sphere is far smaller than the wavelength, and a value for a range is a mean over photon energy.", "r²SCAN misplaces the f levels of La, so the transitions from or to them are unreliable.", "The lowest plasmon is taken as the first energy at which ε₁ rises through zero with an ε₂ under 2, or under 5 if that zero is sharp. The strongest peak of energy loss can lie far higher. Over 8 eV ε₁ often grazes zero, so the plasmon can be many eV wide, and another zero could have counted. Its energy hasn't been tested against measurement.", "The remaining notes are on the crystal's structure and ground state.", "r²SCAN puts the magnetic metals Cr, Fe and Co too low in energy beside many of their compounds, so one that has been made can seem unstable, most of all where that element is among its competing phases."], "values": {"unscreened_plasma_energy_of_free_electrons_eV": 2.33, "least_unscreened_plasma_energy_over_polarisations_eV": 1.01, "polarisation_of_plasmon_and_onset": "along a", "lowest_plasmon_eV": 11.9, "interband_onset_eV": null, "reflectance_percent": {"450 nm": 50, "550 nm": 52, "633 nm": 52, "650 nm": 52}, "permittivity_at_633_nm": {"ε1": 2.3, "ε2": 20}, "interband_ε2": {"0.5 eV": 48, "0.75 eV": 47, "1 eV": 42, "1.25 eV": 28, "1.5 eV": 25, "2 eV": 20, "3 eV": 15, "5 eV": 7.8}, "colour_CIELAB": {"L*": 77, "a*": 1, "b*": 2, "C*": 2}, "sunlight_absorbed_by_an_opaque_piece_percent": 45, "daylight_through_a_10_nm_film_percent": 24, "width_of_hyperbolic_range_eV": 0.0, "absorption_of_a_small_sphere_in_water_um2_per_um3": {"400 to 700 nm": 15, "700 to 1350 nm": 5.1}, "mean_interband_ε2_from_800_to_2500_nm": 38}, "structure": {"cell": {"a": 5.231, "b": 27.361, "c": 4.962}, "sites": [["La", "2a", 0, 0, 0], ["La", "4i", 0, 0.2097, 0], ["La", "4i", 0, 0.3959, 0], ["La", "4j", 0, 0.0984, 0.5], ["Co", "4i", 0, 0.102, 0], ["Sn", "2c", 0.5, 0, 0.5], ["Sn", "4j", 0, 0.3104, 0.5]], "relaxed_in": "r²SCAN", "starting_structure": "a calculated one from the Alexandria database"}, "ground_state": {"method": "r²SCAN", "program": "dft", "energy_above_hull_meV_per_atom": 84, "magnetic_order": "none"}, "notes_on_the_results": {"notes": ["The free electrons' plasma energy is 2.33 eV (3.3 along a, 1.0 along b and 2.0 along c). The plasmon is given for light polarised along a, where the crystal conducts best. That polarisation's ε₁ first rises through zero at 0.61 eV, but with an ε₂ of 33 that is too damped to count as a plasmon. The lowest zero that is sharp, or has little loss, is the plasmon at 11.90 eV.", "Up to 8 eV, the mean ε₂ of the transitions between bands has a local peak of 52 at 0.6 eV. For light polarised along a, the ε₂ of the transitions between bands is already over 1 at 0.3 eV, the lowest energy that is looked at, so no onset is given. A clear window, in which it stays under 1 just above the plasmon, is looked for only where the plasmon lies under 5 eV.", "The absorption of a small sphere of it in water has no strong, clear peak between 0.5 and 5 eV, but rises to 66 μm² per μm³ by 5 eV. The sphere's plasmon needs ε₁ near −3.5 and a small ε₂.", "From 0.3 eV, the lowest energy that is looked at, to 0.61 eV, ε₁ is negative for one polarisation and positive for another, and that is the widest of several such stretches. But to count as hyperbolic it has to be larger in size than ε₂ in both, and no such range is 0.05 eV wide. Within that stretch it comes nearest at 0.31 eV, where ε is −73 + 70i along a, 59 + 60i along b and 18 + 51i along c."]}, "run_times": {"this_property": ["r²SCAN single point with independent-particle optics (12 atoms, 243 k-points, 269 bands, k·p interpolation between the k-points): 1.7 min on 16 vCPUs (Intel Xeon)."]}}